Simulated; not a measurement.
{"formula": "RbAgHCl3", "space_group": "C2/m", "property": "electric field gradients and quadrupole couplings", "method": {"name": "r²SCAN+rVV10", "program": "dft", "known_error": "In our tests on 74 crystals, 83 quadrupole couplings of various elements lay typically 10% from the measured ones, and within 25% four times in five, though small ones can be far off."}, "notes": ["The gradients are for atoms at rest. Vzz is the tensor's principal value of largest size. A coupling is the size of eQVzz/h, for the isotope's tabulated quadrupole moment Q (Stone, IAEA, INDC(NDS)-0833, 2021). A site's number counts its element's sites in the structure's order.", "Our tests had no ²H.", "The remaining notes are on the crystal's structure and ground state.", "r²SCAN+rVV10 puts Cu's and Ag's filled d levels too high, so such a compound's gap is typically 1 to 2 eV too narrow, and can close."], "values": {"sites": {"Rb": {"Vzz_1e21_V_per_m2": -1.56, "asymmetry": 0.09, "isotope": "87Rb", "quadrupole_coupling_size_MHz": 5.03, "highest_NQR_line_MHz": 2.52}, "Ag": {"Vzz_1e21_V_per_m2": -20.2, "asymmetry": 0.02}, "H": {"Vzz_1e21_V_per_m2": 2.03, "asymmetry": 0.04, "isotope": "2H", "quadrupole_coupling_size_MHz": 0.141, "highest_NQR_line_MHz": 0.107}, "Cl1": {"Vzz_1e21_V_per_m2": 27.1, "asymmetry": 0.01, "Vzz_axis": "towards a neighbouring H", "isotope": "35Cl", "quadrupole_coupling_size_MHz": 53.6, "highest_NQR_line_MHz": 26.8}, "Cl2": {"Vzz_1e21_V_per_m2": 12.1, "asymmetry": 0.11, "Vzz_axis": "towards a neighbouring Ag", "isotope": "35Cl", "quadrupole_coupling_size_MHz": 23.9, "highest_NQR_line_MHz": 12.0}}}, "structure": {"cell": {"a": 11.515, "b": 7.235, "c": 7.954, "beta": 112.67}, "sites": [["Rb", "4i", 0.1975, 0, 0.673], ["Ag", "4g", 0, 0.2126, 0], ["H", "4i", 0.3993, 0, 0.2289], ["Cl", "4i", 0.2762, 0, 0.1449], ["Cl", "8j", 0.0538, 0.2509, 0.3131]], "relaxed_in": "r²SCAN+rVV10", "starting_structure": "a calculated one from the Alexandria database"}, "ground_state": {"method": "r²SCAN+rVV10", "program": "dft", "energy_above_hull_meV_per_atom": 89, "magnetic_order": "none"}, "notes_on_the_results": {"notes": ["By Löwdin's projections, Cl1's p orbital along the axis of Vzz holds 1.43 electrons, and the two across it 1.97 each on average; Cl2's p orbital along the axis of Vzz holds 1.76 electrons, and the two across it 1.94 each on average. These counts move charge from anions to cations, so they compare only between sites with like neighbours, and to about 0.03 electron. In our tests such counts followed large changes of a gradient, but not always those of about 10%."]}, "run_times": {"this_property": ["r²SCAN+rVV10 single point with electric field gradients (12 atoms, 144 k-points): 11 s on 16 vCPUs (Intel Xeon).", "r²SCAN+rVV10 single point (12 atoms, 144 k-points): 12 s on 16 vCPUs (Intel Xeon).", "Together these used 6.1 vCPU-minutes."]}}